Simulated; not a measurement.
{"formula": "BaWO4", "space_group": "I4_1/amd", "property": "relaxed structure and formation energy", "method": {"name": "r²SCAN", "program": "dft", "known_error": "On oxides and halides in our tests, it missed measured formation enthalpies by 0.07 eV per atom and volumes by 1% on average. Its competing phases and elements may have used one too. Put on one zero, their energies agreed within 0.13 meV per atom in nine of ten, but about one magnetic run in fifty ended in another state."}, "notes": ["A learned potential took the relaxation's first steps, and DFT finished it. No distortion of lower symmetry was looked for, except any that an order of spins or orbitals brings, so the crystal may be unstable against one.", "The values with spin–orbit coupling rest on a further run, with no atom moved. All the others leave it out.", "The hull is built from a list of measured and predicted phases of these elements, in the same method. Most of those were relaxed by a learned potential and then loosely by DFT, which in a few left the potential's cell as it was.", "In our tests the cohesive energies of 22 transition metals missed by 0.4 eV per atom on average, and a compound carries its elements' errors in proportion.", "The formation energy is relative to bcc Ba, bcc W and O₂ molecules.", "In a wide-gap oxide of Ti, V, Nb, Ta, Mo or W, the gap in r²SCAN is typically 0 to 15% below the measured edge of absorption, by our tests."], "structure": {"origin_choice": 2, "cell": {"a": 8.028, "c": 7.179}, "sites": [["Ba", "4a", 0, 0.75, 0.125], ["W", "4b", 0, 0.25, 0.375], ["O", "16h", 0, 0.0748, 0.2231]], "relaxed_in": "r²SCAN", "before_relaxation": {"source": "a calculated one from the Materials Project", "space_group": "I4_1/amd", "origin_choice": 2, "cell": {"a": 8.138, "c": 7.349}, "sites": [["Ba", "4a", 0, 0.75, 0.125], ["W", "4b", 0, 0.25, 0.375], ["O", "16h", 0, 0.073, 0.2235]]}}, "values": {"formation_energy_eV_per_atom": -2.834, "energy_above_hull_meV_per_atom": 42, "cohesive_energy_eV_per_atom": 6.39, "band_gap_eV": 5.02, "gap_is_direct": false, "least_direct_gap_eV": 5.05, "density_g_per_cm3": 5.53, "volume_Å3_per_atom": 19.28, "magnetic_order": "none", "formation_energy_with_spin_orbit_eV_per_atom": -2.825, "band_gap_with_spin_orbit_eV": 5.01, "least_direct_gap_with_spin_orbit_eV": 5.04, "dimensions_of_bonding": 3, "is_polar": false, "nearest_neighbours_Å": {"W–O": 1.78, "Ba–O": 2.7}, "neighbours": {"Ba": "8 O (4 at 2.70 and 4 at 2.87 Å) [distorted BaO₈ triangular dodecahedron]", "W": "4 O at 1.78 Å [WO₄ tetrahedron, angles 104 to 112°]", "O": "1 W at 1.78 Å and 2 Ba at 2.70 and 2.87 Å"}, "shortest_distances_of_other_pairs_Å": {"Ba–W": 3.59}, "lowest_mixture_of_other_formulas": [{"formula": "Ba3W2O9", "space_group": "R-3c", "share_of_atoms": 0.778, "formation_energy_eV_per_atom": -2.919, "structure_is_from": "the Materials Project"}, {"formula": "WO3", "space_group": "Pbcn", "share_of_atoms": 0.222, "formation_energy_eV_per_atom": -2.313, "structure_is_from": "the Materials Project"}], "energy_above_that_mixture_meV_per_atom": -50}, "measured": ["Measured on BaWO4 (tetragonal, I41/a): density 6.35 g/cm³.", "Measured on BaWO4 (tetragonal, I41/a): density 6.4 g/cm³.", "Measured on BaWO4 (I41/a): formation enthalpy -2.94 eV/atom (298 K).", "Measured on BaWO4 (I41/a): formation enthalpy -402 kcal/mol (298 K).", "Measured on BaWO4 (I41/a): formation enthalpy -407.7 kcal/mol (298 K)."], "notes_on_the_results": {"notes": ["Through its 8 O, Ba shares edges with 4 Ba and 2 W, and corners with 4 W. Through its 4 O, W shares edges with 2 Ba, and corners with 4 Ba.", "The crystal lies 42 meV per atom above another structure of this formula, one from the Materials Project in space group I4_1/a. That structure has a formation energy of −2.875 eV per atom and 16.9 Å³ per atom, and is listed with 12 atoms in its primitive cell. On its own mesh of k-points, that structure's gap is 5.3 eV in r²SCAN. The Materials Project or the COD lists a sample in that space group.", "No moments survive from a start with parallel spins.", "The band gap is indirect, from the zone-boundary point k = (0.5, 0, 0.5) to Γ. The least direct gap lies at Γ. Here k is in the reciprocal axes of the conventional cell."]}, "run_times": {"relaxation_and_ground_state": ["The learned potential PET-MAD, first guess at the structure, which DFT may not use (12 atoms): 12 s on 4 vCPUs (AMD EPYC).", "r²SCAN single point, 3 runs (12 atoms): from 8 s (3×3×3 k-mesh) to 12 s (192 k-points) on 4 vCPUs (AMD EPYC), summing to 31 s.", "r²SCAN relaxation (12 atoms, 45 k-points, 5 steps): 11 s on 4 vCPUs (AMD EPYC).", "r²SCAN single point with band energies, 2 runs (12 atoms, 45 k-points): 8 s (bands at 9 k-points) and 12 s (bands at 35 k-points) on 4 vCPUs (AMD EPYC).", "r²SCAN+SOC single point with band energies (12 atoms, 3×3×3 k-mesh, bands at 9 k-points): 7 s on 16 vCPUs (AMD EPYC).", "Together these used 6.8 vCPU-minutes."]}}